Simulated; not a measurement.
{"pair": "Kr–Ir", "atomic_numbers": [36, 77], "series": ["Short-range repulsion between Kr and another atom", "Short-range repulsion between Ir and another atom"], "about": "The energy of two neutral atoms as they're pushed together, over that of the separate atoms in the same method. It sets how an ion scatters and slows in plasma etching, sputtering and implantation. Each value is that of the lowest electronic state found with the nuclei at rest. A real collision can be too fast to stay in that state, and can eject electrons, and in a solid the neighbours change the last few eV.", "method": "All-electron calculations in PySCF, spin-unrestricted, with scalar relativity (spin-free X2C), Gaussian nuclei, density fitting and no spin–orbit coupling. The basis is Dyall's uncontracted all-electron triple-zeta one, to which we added even-tempered diffuse functions, and d and f functions in its gaps. It has no counterpoise correction. Of the functionals, r²SCAN is the main one, and only ωB97M-V has a term for dispersion.", "search": "At each distance r²SCAN searched the spins and the numbers of filled σ, π, δ and φ orbitals, in the like double-zeta basis, with real orbitals and the symmetry C2v. It moved one electron at a time, tried the neighbouring distances' configurations and orbitals, and tried opposite spins on the two atoms. The other methods ranked up to twelve of its configurations within 2 eV of its lowest, in that basis. Its own lowest few and each of theirs were then run in the triple-zeta basis, where each method gives its lowest. They all start from r²SCAN's orbitals, so they can miss a state that it puts higher or lacks, as where Hartree–Fock would part the two spins further, or slide into another of the same symmetry. No solution's stability was tested, so one may be a saddle point, and too high. For each free atom, up to eight within 2 eV were run in every method. A d-block atom was also run from every high-spin filling of its s and d orbitals, and of their hybrids. Under about 100 eV, Hartree–Fock then made a like search of its own for the pair, and gives the lower of its two results. MP2 and CCSD(T) weren't run on that search's states.", "correlated_methods": "CCSD(T) is unrestricted MP2 in the triple-zeta basis, plus the difference between CCSD(T) and MP2 in the double-zeta one, without its highest empty orbitals. For the pair it's the lowest over the configurations that are lowest in r²SCAN, ωB97M-V or MP2. A run with an amplitude over 0.6 has broken down, and isn't counted, for the pair or for an atom. CCSD(T) also needs the same Hartree–Fock determinant in both bases. So under 100 eV it isn't given where a jump in the difference between their MP2 correlation energies suggests otherwise, as at about 0.2% of points. MP2 and CCSD(T) correlate the outer 17 of the 113 electrons, and are given only at distances where a gap still lies between those and the rest. In MP2 tests of four heavy pairs that freeze shallow shells, that raised the repulsion by up to 4% at 20 to 110 eV, and by up to 16% at a few eV.", "formulas": "ZBL, Kr–C and Molière aren't calculations of this pair. They're the general screened Coulomb formulas that simulators of sputtering and implantation use, with the last two on Firsov's screening length, as in SDTrimSP's manual (Mutzke et al., report IPP 2019-02).", "numerical_checks": "A sample of 89 pairs was searched again, about twice as widely. Atoms with open d shells are the hardest to search, and there is one such atom in 39 of those pairs, and two in 14. Of the sample's 1845 distances, the second search was over 0.05 eV lower at 5 (at worst by 0.08 eV, for Mg–La at 2.2 Å, or 4% of its energy of 2.11 eV), and the first at 4 (at worst by 0.12 eV, for Br–Zr at 2 Å, or 7.1% of its energy of -1.67 eV). At 24 test geometries of 12 pairs, a much finer grid, exact integrals on the same density, and dropping fewer nearly dependent functions each moved r²SCAN's repulsion by at most 0.004 eV, and at most 0.7%.", "lab_check": "This sort of pair hasn't been checked against measurements, which we have only for pairs of noble gases. Pairs of noble gases missed our check against 26 curves of 14 pairs, which were fitted to the scattering of fast beams between 1954 and 1974, and mostly come from one review (Leonas, Sov. Phys. Usp. 15, 266 (1973)). At the middles of those curves, from 0.4 to 78 eV, r²SCAN's closest approach is off by a mean 5.4% (the mark was 5%, the signed mean is +3.7% and the worst 13%), CCSD(T)'s by 5.4% and the ZBL formula's by 9.7%. In its changes between pairs, of a mean 0.61 Å, r²SCAN is off by 21% (the mark was a third), with the right sign in 219 of the 222 over 0.1 Å.", "doubts": ["All the methods lack spin–orbit coupling, which is strong in Ir. In rough tests of six pairs with W, Pt, Pb or Bi (smeared r²SCAN without spin, in the double-zeta basis), it raised the repulsion by 8 to 48% at 2 to 5 eV, and moved it by up to 5% near 35 eV, and by at most 0.6% over 200 eV. So the last few eV are probably too low, and the free atom's spin needn't be the real one's.", "Some of these results are doubtful; see the notes after them."], "free_atoms_in_r²SCAN": {"Kr": {"spin": 0, "highest_filled_level_eV": -9.65}, "Ir": {"spin": 3, "highest_filled_level_eV": -5.71}}, "energies_eV": [{"distance_Å": 0.35, "r²SCAN": 9438.2, "LDA": 9416.6, "PBE0": 9432.5, "ωB97M-V": 9437.7, "Hartree–Fock": 9444.7, "ZBL": 10344.9, "Kr–C": 9323.7, "Molière": 10637.2}, {"distance_Å": 0.4, "r²SCAN": 6492.1, "LDA": 6473.8, "PBE0": 6487.7, "ωB97M-V": 6491.8, "Hartree–Fock": 6499.2, "ZBL": 7118.4, "Kr–C": 6356.1, "Molière": 7585.6}, {"distance_Å": 0.45, "r²SCAN": 4577.9, "LDA": 4562.4, "PBE0": 4574.6, "ωB97M-V": 4577.9, "Hartree–Fock": 4585.5, "ZBL": 5037.1, "Kr–C": 4450.7, "Molière": 5523.5}, {"distance_Å": 0.5, "r²SCAN": 3256.8, "LDA": 3243.8, "PBE0": 3254.2, "ωB97M-V": 3256.9, "Hartree–Fock": 3262.7, "MP2": 3257.8, "CCSD(T)": 3259.1, "ZBL": 3645.9, "Kr–C": 3186.3, "Molière": 4084.2}, {"distance_Å": 0.6, "r²SCAN": 1715.9, "LDA": 1707.0, "PBE0": 1714.4, "ωB97M-V": 1716.0, "Hartree–Fock": 1719.0, "MP2": 1714.5, "CCSD(T)": 1715.7, "ZBL": 2013.3, "Kr–C": 1721.4, "Molière": 2307.0}, {"distance_Å": 0.7, "r²SCAN": 979.7, "LDA": 972.7, "PBE0": 978.9, "ωB97M-V": 980.1, "Hartree–Fock": 983.3, "MP2": 979.1, "CCSD(T)": 980.2, "ZBL": 1171.9, "Kr–C": 980.8, "Molière": 1343.4}, {"distance_Å": 0.8, "r²SCAN": 590.7, "LDA": 584.9, "PBE0": 590.3, "ωB97M-V": 591.3, "Hartree–Fock": 595.6, "MP2": 590.9, "CCSD(T)": 592.1, "ZBL": 709.5, "Kr–C": 580.5, "Molière": 799.1}, {"distance_Å": 0.9, "r²SCAN": 364.2, "LDA": 359.3, "PBE0": 364.0, "ωB97M-V": 364.9, "Hartree–Fock": 369.3, "MP2": 364.6, "CCSD(T)": 365.9, "ZBL": 443.2, "Kr–C": 353.2, "Molière": 483.0}, {"distance_Å": 1.0, "r²SCAN": 227.4, "LDA": 223.1, "PBE0": 227.3, "ωB97M-V": 228.1, "Hartree–Fock": 232.3, "MP2": 227.4, "CCSD(T)": 228.8, "ZBL": 284.2, "Kr–C": 219.3, "Molière": 295.6}, {"distance_Å": 1.1, "r²SCAN": 142.7, "LDA": 139.0, "PBE0": 142.6, "ωB97M-V": 143.4, "Hartree–Fock": 147.6, "MP2": 142.4, "CCSD(T)": 143.8, "ZBL": 186.4, "Kr–C": 138.2, "Molière": 182.8}, {"distance_Å": 1.2, "r²SCAN": 90.56, "LDA": 87.4, "PBE0": 90.54, "ωB97M-V": 91.24, "Hartree–Fock": 95.17, "MP2": 90.05, "CCSD(T)": 91.44, "ZBL": 124.9, "Kr–C": 88.15, "Molière": 113.9}, {"distance_Å": 1.3, "r²SCAN": 57.95, "LDA": 55.14, "PBE0": 57.94, "ωB97M-V": 58.58, "Hartree–Fock": 62.32, "MP2": 57.35, "CCSD(T)": 58.67, "ZBL": 85.19, "Kr–C": 56.72, "Molière": 71.52}, {"distance_Å": 1.4, "r²SCAN": 37.2, "LDA": 34.66, "PBE0": 37.2, "ωB97M-V": 37.77, "Hartree–Fock": 41.33, "MP2": 36.59, "CCSD(T)": 37.81, "ZBL": 59.12, "Kr–C": 36.76, "Molière": 45.17}, {"distance_Å": 1.5, "r²SCAN": 23.84, "LDA": 21.54, "PBE0": 23.84, "ωB97M-V": 24.36, "Hartree–Fock": 27.73, "MP2": 23.28, "CCSD(T)": 24.38, "ZBL": 41.66, "Kr–C": 23.97, "Molière": 28.67}, {"distance_Å": 1.6, "r²SCAN": 15.22, "LDA": 13.13, "PBE0": 15.23, "ωB97M-V": 15.67, "Hartree–Fock": 18.82, "MP2": 14.73, "CCSD(T)": 15.68, "ZBL": 29.77, "Kr–C": 15.71, "Molière": 18.28}, {"distance_Å": 1.8, "r²SCAN": 5.917, "LDA": 4.285, "PBE0": 5.892, "ωB97M-V": 6.122, "Hartree–Fock": 8.708, "MP2": 5.54, "CCSD(T)": 6.24, "ZBL": 15.75, "Kr–C": 6.826, "Molière": 7.514}, {"distance_Å": 2.0, "r²SCAN": 2.119, "LDA": 0.723, "PBE0": 2.085, "ωB97M-V": 2.18, "Hartree–Fock": 4.471, "MP2": 1.913, "CCSD(T)": 2.312, "ZBL": 8.666, "Kr–C": 3.005, "Molière": 3.128}, {"distance_Å": 2.2, "r²SCAN": 0.886, "LDA": -0.323, "PBE0": 0.847, "ωB97M-V": 0.825, "Hartree–Fock": 2.496, "MP2": 0.592, "CCSD(T)": 0.946, "ZBL": 4.911, "Kr–C": 1.337, "Molière": 1.315}, {"distance_Å": 2.4, "r²SCAN": 0.405, "LDA": -0.366, "PBE0": 0.535, "ωB97M-V": 0.521, "Hartree–Fock": 1.413, "MP2": 0.392, "CCSD(T)": 0.637, "ZBL": 2.845, "Kr–C": 0.6, "Molière": 0.558}, {"distance_Å": 2.6, "r²SCAN": 0.084, "LDA": -0.317, "PBE0": 0.189, "ωB97M-V": 0.274, "Hartree–Fock": 0.899, "MP2": 0.203, "CCSD(T)": 0.352, "ZBL": 1.676, "Kr–C": 0.271, "Molière": 0.238}, {"distance_Å": 2.8, "r²SCAN": -0.033, "LDA": -0.333, "PBE0": 0.048, "ωB97M-V": 0.135, "Hartree–Fock": 0.636, "MP2": 0.059, "CCSD(T)": 0.216, "ZBL": 1.0, "Kr–C": 0.123, "Molière": 0.102}], "closest_approach": {"about": "The turning point of a head-on collision with that energy in the centre-of-mass frame, by interpolating each method's energies.", "values": [{"energy_eV": 1, "distance_Å": {"r²SCAN": 2.171, "LDA": 1.972, "PBE0": 2.154, "ωB97M-V": 2.15, "Hartree–Fock": 2.548, "MP2": 2.1, "CCSD(T)": 2.182, "ZBL": 2.8, "Kr–C": 2.272, "Molière": 2.264}, "formulas'_errors_in_%_of_r²SCAN's_distance": {"ZBL": 29.0, "Kr–C": 4.7, "Molière": 4.3}, "of_the_methods_but_Hartree–Fock": {"spread_in_%_of_r²SCAN's_distance": 9.6, "against_ZBL": "all stop the atoms closer together"}}, {"energy_eV": 3, "distance_Å": {"r²SCAN": 1.93, "LDA": 1.851, "PBE0": 1.928, "ωB97M-V": 1.938, "Hartree–Fock": 2.136, "MP2": 1.917, "CCSD(T)": 1.946, "ZBL": 2.38, "Kr–C": 2.0, "Molière": 2.01}, "formulas'_errors_in_%_of_r²SCAN's_distance": {"ZBL": 23.3, "Kr–C": 3.6, "Molière": 4.1}, "of_the_methods_but_Hartree–Fock": {"spread_in_%_of_r²SCAN's_distance": 5.0, "against_ZBL": "all stop the atoms closer together"}}, {"energy_eV": 10, "distance_Å": {"r²SCAN": 1.69, "LDA": 1.652, "PBE0": 1.69, "ωB97M-V": 1.697, "Hartree–Fock": 1.762, "MP2": 1.681, "CCSD(T)": 1.699, "ZBL": 1.951, "Kr–C": 1.708, "Molière": 1.735}, "formulas'_errors_in_%_of_r²SCAN's_distance": {"ZBL": 15.4, "Kr–C": 1.0, "Molière": 2.7}, "of_the_methods_but_Hartree–Fock": {"spread_in_%_of_r²SCAN's_distance": 2.8, "against_ZBL": "all stop the atoms closer together"}}, {"energy_eV": 30, "distance_Å": {"r²SCAN": 1.448, "LDA": 1.431, "PBE0": 1.448, "ωB97M-V": 1.453, "Hartree–Fock": 1.48, "MP2": 1.444, "CCSD(T)": 1.453, "ZBL": 1.598, "Kr–C": 1.447, "Molière": 1.49}, "formulas'_errors_in_%_of_r²SCAN's_distance": {"ZBL": 10.3, "Kr–C": -0.1, "Molière": 2.9}, "of_the_methods_but_Hartree–Fock": {"spread_in_%_of_r²SCAN's_distance": 1.5, "against_ZBL": "all stop the atoms closer together"}}, {"energy_eV": 100, "distance_Å": {"r²SCAN": 1.178, "LDA": 1.171, "PBE0": 1.178, "ωB97M-V": 1.18, "Hartree–Fock": 1.189, "MP2": 1.177, "CCSD(T)": 1.18, "ZBL": 1.258, "Kr–C": 1.172, "Molière": 1.228}, "formulas'_errors_in_%_of_r²SCAN's_distance": {"ZBL": 6.7, "Kr–C": -0.5, "Molière": 4.2}, "of_the_methods_but_Hartree–Fock": {"spread_in_%_of_r²SCAN's_distance": 0.8, "against_ZBL": "all stop the atoms closer together"}}, {"energy_eV": 300, "distance_Å": {"r²SCAN": 0.941, "LDA": 0.938, "PBE0": 0.941, "ωB97M-V": 0.941, "Hartree–Fock": 0.945, "MP2": 0.941, "CCSD(T)": 0.942, "ZBL": 0.988, "Kr–C": 0.934, "Molière": 0.997}, "formulas'_errors_in_%_of_r²SCAN's_distance": {"ZBL": 4.9, "Kr–C": -0.8, "Molière": 6.0}, "of_the_methods_but_Hartree–Fock": {"spread_in_%_of_r²SCAN's_distance": 0.5, "against_ZBL": "all stop the atoms closer together"}}, {"energy_eV": 1000, "distance_Å": {"r²SCAN": 0.696, "LDA": 0.695, "PBE0": 0.696, "ωB97M-V": 0.696, "Hartree–Fock": 0.697, "MP2": 0.696, "CCSD(T)": 0.696, "ZBL": 0.731, "Kr–C": 0.696, "Molière": 0.756}, "formulas'_errors_in_%_of_r²SCAN's_distance": {"ZBL": 5.0, "Kr–C": 0.0, "Molière": 8.7}, "of_the_methods_but_Hartree–Fock": {"spread_in_%_of_r²SCAN's_distance": 0.2, "against_ZBL": "all stop the atoms closer together"}}, {"energy_eV": 3000, "distance_Å": {"r²SCAN": 0.512, "LDA": 0.512, "PBE0": 0.512, "ωB97M-V": 0.512, "Hartree–Fock": 0.513, "MP2": 0.512, "CCSD(T)": 0.512, "ZBL": 0.532, "Kr–C": 0.509, "Molière": 0.553}, "formulas'_errors_in_%_of_r²SCAN's_distance": {"ZBL": 3.8, "Kr–C": -0.6, "Molière": 8.0}, "of_the_methods_but_Hartree–Fock": {"spread_in_%_of_r²SCAN's_distance": 0.1, "against_ZBL": "all stop the atoms closer together"}}]}, "momentum_transfer_cross_section": {"about": "The classical scattering integral of 1 − cos θ over the impact area, at that energy in the centre-of-mass frame, by our own quadrature. A calculated curve counts only where it's positive, so the pair's attraction is left out. The nuclear stopping is the energy that the moving atom loses to one at rest, integrated over the impact area, and so is that area times half its loss in a head-on collision. It's for the elements' mean masses, and leaves out electronic stopping.", "values": [{"energy_eV": 100, "area_Å²": {"r²SCAN": 4.95, "LDA": 4.9, "PBE0": 4.95, "ωB97M-V": 4.97, "MP2": 4.94, "CCSD(T)": 4.97, "ZBL": 5.72, "Kr–C": 4.9, "Molière": 5.31}, "formulas'_errors_in_%_of_r²SCAN's_area": {"ZBL": 15.5, "Kr–C": -1.1, "Molière": 7.2}, "nuclear_stopping": {"Kr on Ir": {"energy_in_the_laboratory_eV": 144, "eV_Å²": {"r²SCAN": 301.0, "ZBL": 347.0}}, "Ir on Kr": {"energy_in_the_laboratory_eV": 329, "eV_Å²": {"r²SCAN": 690.0, "ZBL": 797.0}}}}, {"energy_eV": 300, "area_Å²": {"r²SCAN": 3.25, "LDA": 3.22, "PBE0": 3.25, "ωB97M-V": 3.25, "MP2": 3.25, "CCSD(T)": 3.25, "ZBL": 3.6, "Kr–C": 3.19, "Molière": 3.59}, "formulas'_errors_in_%_of_r²SCAN's_area": {"ZBL": 10.8, "Kr–C": -1.6, "Molière": 10.6}, "nuclear_stopping": {"Kr on Ir": {"energy_in_the_laboratory_eV": 431, "eV_Å²": {"r²SCAN": 591.0, "ZBL": 655.0}}, "Ir on Kr": {"energy_in_the_laboratory_eV": 988, "eV_Å²": {"r²SCAN": 1360.0, "ZBL": 1500.0}}}}, {"energy_eV": 1000, "area_Å²": {"r²SCAN": 1.86, "LDA": 1.85, "PBE0": 1.85, "ωB97M-V": 1.86, "MP2": 1.86, "CCSD(T)": 1.86, "ZBL": 2.03, "Kr–C": 1.84, "Molière": 2.15}, "formulas'_errors_in_%_of_r²SCAN's_area": {"ZBL": 9.5, "Kr–C": -0.8, "Molière": 15.8}, "nuclear_stopping": {"Kr on Ir": {"energy_in_the_laboratory_eV": 1436, "eV_Å²": {"r²SCAN": 1130.0, "ZBL": 1230.0}}, "Ir on Kr": {"energy_in_the_laboratory_eV": 3294, "eV_Å²": {"r²SCAN": 2580.0, "ZBL": 2830.0}}}}, {"energy_eV": 3000, "area_Å²": {"r²SCAN": 1.02, "LDA": 1.02, "PBE0": 1.02, "ωB97M-V": 1.02, "MP2": 1.02, "CCSD(T)": 1.02, "ZBL": 1.12, "Kr–C": 1.02, "Molière": 1.21}, "formulas'_errors_in_%_of_r²SCAN's_area": {"ZBL": 9.1, "Kr–C": -0.2, "Molière": 18.5}, "nuclear_stopping": {"Kr on Ir": {"energy_in_the_laboratory_eV": 4308, "eV_Å²": {"r²SCAN": 1860.0, "ZBL": 2030.0}}, "Ir on Kr": {"energy_in_the_laboratory_eV": 9881, "eV_Å²": {"r²SCAN": 4270.0, "ZBL": 4660.0}}}}]}, "electronic_states": {"about": "In r²SCAN. The screening is the energy as a share of the bare nuclei's repulsion. The spin is the excess of electrons with one spin over those with the other, or 2S. Where S² is well over S(S + 1), the determinant mixes several spin states, and its spin needn't be the true ground state's. Other methods' spins are given where their lowest configuration's differs. A dipole is positive if the second atom's end is. The next configuration's energy is over the lowest's, and is given only where one that was run lies within 1 eV. It has to differ in its numbers of σ, π, δ or φ electrons, or of doubly filled orbitals.", "values": [{"distance_Å": 0.35, "screening": 0.0828, "electrons": "40 σ, 47 π, 22 δ, 4 φ", "spin": 3, "S²": 3.86, "highest_filled_level_eV": -3.29, "dipole_D": -2.56, "spin_in_other_methods": {"ωB97M-V": 1, "Hartree–Fock": 1}, "next_configuration_eV": 0.12, "starts_tried": 22}, {"distance_Å": 0.4, "screening": 0.0651, "electrons": "41 σ, 48 π, 20 δ, 4 φ", "spin": 1, "S²": 0.75, "highest_filled_level_eV": -4.08, "dipole_D": -3.93, "next_configuration_eV": 0.5, "starts_tried": 14}, {"distance_Å": 0.45, "screening": 0.0516, "electrons": "41 σ, 48 π, 20 δ, 4 φ", "spin": 1, "S²": 0.76, "highest_filled_level_eV": -4.36, "dipole_D": -2.13, "starts_tried": 7}, {"distance_Å": 0.5, "screening": 0.0408, "electrons": "41 σ, 48 π, 20 δ, 4 φ", "spin": 1, "S²": 0.76, "highest_filled_level_eV": -3.98, "dipole_D": -0.19, "starts_tried": 7}, {"distance_Å": 0.6, "screening": 0.0258, "electrons": "41 σ, 48 π, 20 δ, 4 φ", "spin": 1, "S²": 0.75, "highest_filled_level_eV": -3.31, "dipole_D": 2.13, "starts_tried": 6}, {"distance_Å": 0.7, "screening": 0.0172, "electrons": "41 σ, 48 π, 20 δ, 4 φ", "spin": 1, "S²": 0.75, "highest_filled_level_eV": -3.2, "dipole_D": 1.89, "starts_tried": 6}, {"distance_Å": 0.8, "screening": 0.0118, "electrons": "41 σ, 48 π, 20 δ, 4 φ", "spin": 1, "S²": 0.75, "highest_filled_level_eV": -3.8, "dipole_D": -0.52, "starts_tried": 6}, {"distance_Å": 0.9, "screening": 0.00821, "electrons": "41 σ, 48 π, 20 δ, 4 φ", "spin": 1, "S²": 0.75, "highest_filled_level_eV": -5.63, "dipole_D": -0.97, "starts_tried": 6}, {"distance_Å": 1.0, "screening": 0.0057, "electrons": "42 σ, 47 π, 20 δ, 4 φ", "spin": 1, "S²": 0.75, "highest_filled_level_eV": -5.54, "dipole_D": -0.84, "next_configuration_eV": 0.05, "starts_tried": 6}, {"distance_Å": 1.1, "screening": 0.00393, "electrons": "42 σ, 47 π, 20 δ, 4 φ", "spin": 1, "S²": 0.75, "highest_filled_level_eV": -5.19, "dipole_D": -0.2, "starts_tried": 6}, {"distance_Å": 1.2, "screening": 0.00272, "electrons": "42 σ, 47 π, 20 δ, 4 φ", "spin": 1, "S²": 0.75, "highest_filled_level_eV": -4.97, "dipole_D": 0.21, "starts_tried": 11}, {"distance_Å": 1.3, "screening": 0.00189, "electrons": "42 σ, 47 π, 20 δ, 4 φ", "spin": 1, "S²": 0.76, "highest_filled_level_eV": -4.84, "dipole_D": 0.34, "starts_tried": 11}, {"distance_Å": 1.4, "screening": 0.0013, "electrons": "42 σ, 47 π, 20 δ, 4 φ", "spin": 1, "S²": 0.76, "highest_filled_level_eV": -4.78, "dipole_D": 0.27, "starts_tried": 12}, {"distance_Å": 1.5, "screening": 0.000896, "electrons": "42 σ, 47 π, 20 δ, 4 φ", "spin": 1, "S²": 0.76, "highest_filled_level_eV": -4.76, "dipole_D": 0.07, "next_configuration_eV": 0.96, "starts_tried": 14}, {"distance_Å": 1.6, "screening": 0.00061, "electrons": "42 σ, 47 π, 20 δ, 4 φ", "spin": 1, "S²": 0.76, "highest_filled_level_eV": -4.78, "dipole_D": -0.2, "next_configuration_eV": 0.43, "starts_tried": 16}, {"distance_Å": 1.8, "screening": 0.000267, "electrons": "42 σ, 48 π, 19 δ, 4 φ", "spin": 1, "S²": 0.76, "highest_filled_level_eV": -4.98, "dipole_D": -0.28, "next_configuration_eV": 0.26, "starts_tried": 18}, {"distance_Å": 2.0, "screening": 0.000106, "electrons": "42 σ, 48 π, 19 δ, 4 φ", "spin": 1, "S²": 0.76, "highest_filled_level_eV": -4.92, "dipole_D": -0.93, "next_configuration_eV": 0.55, "starts_tried": 15}, {"distance_Å": 2.2, "screening": 4.88e-05, "electrons": "42 σ, 48 π, 19 δ, 4 φ", "spin": 1, "S²": 0.8, "highest_filled_level_eV": -4.65, "dipole_D": -1.48, "spin_in_other_methods": {"Hartree–Fock": 3}, "next_configuration_eV": 0.32, "starts_tried": 20}, {"distance_Å": 2.4, "screening": 2.43e-05, "electrons": "43 σ, 47 π, 19 δ, 4 φ", "spin": 3, "S²": 3.76, "highest_filled_level_eV": -5.17, "dipole_D": -2.67, "spin_in_other_methods": {"LDA": 1, "ωB97M-V": 1, "MP2": 1, "CCSD(T)": 1}, "next_configuration_eV": 0.09, "starts_tried": 24}, {"distance_Å": 2.6, "screening": 5.48e-06, "electrons": "43 σ, 47 π, 19 δ, 4 φ", "spin": 3, "S²": 3.76, "highest_filled_level_eV": -5.1, "dipole_D": -2.23, "next_configuration_eV": 0.06, "starts_tried": 24}, {"distance_Å": 2.8, "screening": -2.32e-06, "electrons": "43 σ, 47 π, 19 δ, 4 φ", "spin": 3, "S²": 3.75, "highest_filled_level_eV": -5.07, "dipole_D": -1.77, "next_configuration_eV": 0.05, "starts_tried": 25}]}, "convergence_with_the_basis": [{"distance_Å": 0.5, "r²SCAN_eV": {"double_zeta": 3282.4, "triple_zeta": 3256.8, "quadruple_zeta": 3253.0}, "triple_over_quadruple_in_%": 0.1}, {"distance_Å": 0.9, "r²SCAN_eV": {"double_zeta": 367.7, "triple_zeta": 364.2, "quadruple_zeta": 362.1}, "triple_over_quadruple_in_%": 0.6}, {"distance_Å": 1.5, "r²SCAN_eV": {"double_zeta": 24.33, "triple_zeta": 23.84, "quadruple_zeta": 23.67}, "triple_over_quadruple_in_%": 0.7}, {"distance_Å": 2.0, "r²SCAN_eV": {"double_zeta": 2.157, "triple_zeta": 2.119, "quadruple_zeta": 2.086}, "triple_over_quadruple_in_%": 1.6}], "against_VASP": {"about": "How close VASP's PAW files can come. These are other runs than those above: r²SCAN without spin and with Fermi smearing of 0.3 eV, for the pair and its atoms, so that both codes treat spin and occupations alike. The values are free energies. VASP had its PBE-made files, a cubic box of 11 Å and the stated cutoff. Its error is against PySCF with all electrons, and includes those of its frozen cores, its overlapping spheres, its cutoff and its box, and that of PySCF's basis. The box's reached 3.5% in tests with Cs, at 3 eV. VASP's error is given as a percentage only where the all-electron repulsion is over 3 eV. A null is a run that didn't converge or finish, as VASP's may not where its spheres overlap far.", "values": [{"distance_Å": 1.1, "all_electrons_eV": 141.7, "VASP_eV": {"Kr and Ir at 400 eV": 120.2, "Kr_GW and Ir_sv_GW at 900 eV": 127.2}, "error_in_%": {"Kr and Ir at 400 eV": -15.1, "Kr_GW and Ir_sv_GW at 900 eV": -10.2}}, {"distance_Å": 1.2, "all_electrons_eV": 89.55, "VASP_eV": {"Kr and Ir at 400 eV": 83.68, "Kr_GW and Ir_sv_GW at 900 eV": 83.21}, "error_in_%": {"Kr and Ir at 400 eV": -6.6, "Kr_GW and Ir_sv_GW at 900 eV": -7.1}}, {"distance_Å": 1.3, "all_electrons_eV": 56.96, "VASP_eV": {"Kr and Ir at 400 eV": 56.76, "Kr_GW and Ir_sv_GW at 900 eV": 54.5}, "error_in_%": {"Kr and Ir at 400 eV": -0.3, "Kr_GW and Ir_sv_GW at 900 eV": -4.3}}, {"distance_Å": 1.4, "all_electrons_eV": 36.21, "VASP_eV": {"Kr and Ir at 400 eV": 37.53, "Kr_GW and Ir_sv_GW at 900 eV": 35.44}, "error_in_%": {"Kr and Ir at 400 eV": 3.6, "Kr_GW and Ir_sv_GW at 900 eV": -2.1}}, {"distance_Å": 1.5, "all_electrons_eV": 22.86, "VASP_eV": {"Kr and Ir at 400 eV": 24.24, "Kr_GW and Ir_sv_GW at 900 eV": 22.71}, "error_in_%": {"Kr and Ir at 400 eV": 6.1, "Kr_GW and Ir_sv_GW at 900 eV": -0.7}}, {"distance_Å": 1.6, "all_electrons_eV": 14.2, "VASP_eV": {"Kr and Ir at 400 eV": 15.27, "Kr_GW and Ir_sv_GW at 900 eV": 14.23}, "error_in_%": {"Kr and Ir at 400 eV": 7.5, "Kr_GW and Ir_sv_GW at 900 eV": 0.2}}, {"distance_Å": 1.8, "all_electrons_eV": 4.988, "VASP_eV": {"Kr and Ir at 400 eV": 5.46, "Kr_GW and Ir_sv_GW at 900 eV": 5.033}, "error_in_%": {"Kr and Ir at 400 eV": 9.5, "Kr_GW and Ir_sv_GW at 900 eV": 0.9}}, {"distance_Å": 2.0, "all_electrons_eV": 1.356, "VASP_eV": {"Kr and Ir at 400 eV": 1.548, "Kr_GW and Ir_sv_GW at 900 eV": 1.364}}, {"distance_Å": 2.2, "all_electrons_eV": 0.15, "VASP_eV": {"Kr and Ir at 400 eV": 0.23, "Kr_GW and Ir_sv_GW at 900 eV": 0.144}}, {"distance_Å": 2.4, "all_electrons_eV": -0.123, "VASP_eV": {"Kr and Ir at 400 eV": -0.088, "Kr_GW and Ir_sv_GW at 900 eV": -0.13}}]}, "notes_on_the_results": {"doubts": ["At 2.8 Å a coupled-cluster amplitude is over 0.25, so one determinant describes the pair poorly, and MP2 and CCSD(T) are less sure there."]}, "run_times": ["a free atom's levels in PySCF, in r²SCAN and then Hartree–Fock, to choose its frozen core, 2 runs (1 atoms): 3 to 10 s each on 16 vCPUs (AMD EPYC, Intel Xeon).", "all-electron runs of a free atom in PySCF: a search of its configurations in r²SCAN, and then LDA, PBE0, ωB97M-V, Hartree–Fock, MP2 and CCSD(T), 2 runs (1 atoms): 44 to 340 s each on 16 vCPUs (AMD EPYC, Intel Xeon).", "all-electron runs of the pair at each distance in PySCF: a search of its configurations in r²SCAN, and then LDA, PBE0, ωB97M-V, Hartree–Fock, MP2 and CCSD(T) (2 atoms): 4,152 s on 32 vCPUs (AMD EPYC).", "a search of the pair's configurations, in all-electron Hartree–Fock in PySCF (2 atoms): 7,438 s on 32 vCPUs (Intel Xeon).", "all-electron runs of a free atom in PySCF, from each high-spin filling of its s and d orbitals: r²SCAN, LDA, PBE0, ωB97M-V, Hartree–Fock, MP2 and CCSD(T) (1 atoms): 779 s on 16 vCPUs (AMD EPYC).", "all-electron r²SCAN single points without spin in PySCF, of the pair and its atoms (2 atoms): 366 s on 16 vCPUs (Intel Xeon)."]}